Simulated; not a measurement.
{"formula": "MoZn2Al", "space_group": "P4/mmm", "property": "plasma frequency and Fermi velocity", "method": {"name": "r²SCAN", "program": "The DFT code and BoltzTraP2 26.3.1", "known_error": "In our tests on 28 metals, its plasma frequencies missed the measured ones by 13% in the median and were mostly too high, most of all in the magnets Fe and FeSn, at 1.7 and 2.6 times the measured."}, "notes": ["BoltzTraP2 interpolated the bands from 765 irreducible k-points. The sums over the Fermi surface are at 300 K, without spin–orbit coupling. The plasma frequency is Drude's, unscreened. All electrons are taken to have one mean free path λ, which isn't calculated. Correlations that make electrons heavier are left out.", "These are the figures of the magnetic order that is given, and can change much with that order."], "caution": "The crystal's structure or ground state is in some doubt; see the notes after the results.", "structure": {"cell": {"a": 3.764, "c": 4.023}, "sites": [["Mo", "1a", 0, 0, 0], ["Zn", "2e", 0, 0.5, 0.5], ["Al", "1c", 0.5, 0.5, 0]], "relaxed_in": "r²SCAN", "starting_structure": "a calculated one from the Alexandria database"}, "values": {"plasma_frequency_eV": 4.57, "rms_fermi_velocity_1e5_m_per_s": 4.81, "resistivity_times_mean_free_path_1e-16_ohm_m2": 12.9, "lowest_plasma_frequency_eV": 4.27, "highest_plasma_frequency_eV": 4.72, "resistivity_times_mean_free_path_along_best_axis_1e-16_ohm_m2": 12.5, "resistivity_times_mean_free_path_along_worst_axis_1e-16_ohm_m2": 13.1, "spin_polarisation_of_current_percent": -1}, "ground_state": {"method": "r²SCAN", "program": "dft", "energy_above_hull_meV_per_atom": 75, "magnetic_order": "ferromagnetic", "kind_of_order_is_decided_in_this_method": false}, "notes_on_the_results": {"notes": ["The plasma frequency is 4.72 eV in the ab plane and 4.27 along c, with a root mean square of 4.57.", "The resistivity times λ is 13.1 × 10⁻¹⁶ Ω m² in the ab plane and 12.5 along c, with a harmonic mean of 12.9.", "The mean plasma frequency is 3.22 eV for the majority spin and 3.25 eV for the minority spin, which add in squares. In these sums the two spins have 0.34 and 0.15 states per eV and atom, with root-mean-square velocities of 4.05 and 6.19 × 10⁵ m/s. With one relaxation time, the current's spin polarisation is 1%, in favour of the minority spin.", "The remaining notes are on the crystal's structure and ground state.", "The magnetic order is undecided, since the lowest states are too close to rank with confidence. DFT often gives a metal weak moments that the real one lacks, so this one's may not be real."]}, "run_times": {"this_property": ["r²SCAN single point with band energies, 5 runs (4 atoms, 3,920 k-points, spin-polarised): from 8 s (bands at 324 k-points) to 12 s (bands at 765 k-points) on 16 vCPUs (AMD EPYC), summing to 54 s.", "BoltzTraP2, band interpolation and Boltzmann transport, 3 runs (4 atoms, 8 bands): from 15 s (765 irreducible k-points) to 17 s (324 irreducible k-points) on 4 vCPUs (AMD EPYC), summing to 48 s.", "Together these used 18 vCPU-minutes."]}}